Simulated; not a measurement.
{"film": "amorphous In–Ga–Zn oxide (In:Ga:Zn = 1:2:1)", "defect": "one added H", "method": "Plane-wave PAW DFT in VASP 6.6.1, with the potentials In_d, Ga_d_GW, Zn, O and H, at 450 eV, in a periodic amorphous cell of about 72 metal atoms, made self-consistent at the one k-point (¼, ¼, ¼). Each run begins with a rough one in PBEsol, which in a charged cell gives a BRMIX warning, as it starts from neutral atoms. Every run is a single point at a structure that r²SCAN relaxed in our DFT code, in a cell that a learned potential had quenched. A defect's structure is a minimum from a search about one site. It needn't be the lowest there, nor its charge the stable one. The cell has one defect for about 100 O, and a uniform background cancels any charge. Its O are matched to the perfect film's by the least movement, which also names any vacant site, and a distance from the defect is from the nearest of that site and its H. r²SCAN and LAK are meta-GGAs, and HSE06 is a screened hybrid. A shift is a core electron's binding energy, as XPS sees it, less its element's mean in the perfect cell. An initial-state shift has no hole, and is that of the depth of r²SCAN's 1s level, for the metals too. A shift with the hole comes from the cost in total energy of taking an electron from one atom's O 1s, In 3d, Ga 2p or Zn 2p shell and out of the cell, while the valence electrons relax, without spin, and the atoms and the other core electrons are held. That cost less the 1s level's depth is set against its mean over eight O, or two atoms of that metal, drawn at random from the perfect cell, and the difference is added to the initial-state shift. A defect's cell is aligned with the perfect one on the levels of the half of the atoms that lie furthest from the defect. The atoms described are any hydroxyl's O, the nearest metal to any H on metal and, where electrons are trapped, the nearby metal or pair of metals whose spheres gain most s electrons in r²SCAN. Beside an H, those must also match the metals that hold the electrons in our DFT code. If that leaves no O or no metal, the most changed one is added, which is that within 4 Å whose 1s level the defect moves most, up or down. In, Ga and Zn count as bonded to O within 2.65, 2.35 and 2.5 Å, and to H within 2.45, 2.2 and 2.25, and H to O within 1.3.", "film's_making": "The film is modelled by 8 cubic, periodic and stoichiometric cells of 171 atoms, with no surface and no hydrogen of their own. A learned potential cooled each from a melt, at 10 K/ps from 1,900 to 700 K, at no pressure. r²SCAN relaxed the cells to zero pressure, though a cube keeps a shear stress of about 1 GPa, and aged them: it put a vacancy (neutral, and +2) or a proton at each O, or a hydride beside each metal atom, relaxed, undid that and relaxed again, and kept any form that was over 0.04 eV lower with no O–O or metal–metal bond. A wider search can still find lower ones. A sputtered or ALD film isn't made so, and its structure may differ.", "known_errors": "An initial-state shift can have the wrong sign beside a defect: in our first 450 or so defects, r²SCAN's hole added 0.4 to 1.0 eV at a hydroxyl, and took 0.3 to 1.0 eV from a metal with trapped electrons, 0.2 ± 0.1 from a hydride's metal and 0.1 ± 0.2 from an O beside a vacancy. Beside a charged defect that was alone, with no free carriers, the shifts would be roughly 0.2 eV higher for each positive charge and lower for each negative one, which can be 100% of them, and that isn't added. The few drawn atoms leave the zero of the shifts with a hole unsure by about 0.04 eV, or 8% of a shift of 0.5 eV. In five defects' cells, a cutoff of 600 eV or four k-points moved r²SCAN's shifts by at most 0.01 eV, or 2% of their mean size. Between gases, such shifts were within about 5% of those of PySCF with all electrons, though each metal had only two or three gases. No larger cell was tried, and no second code has repeated a film.", "lab_check": "Against hydroxyls' measured O 1s shifts in eight crystalline hydroxides and oxyhydroxides, r²SCAN's were 14% (0.16 eV) off on average, mostly too small, which passes our bar of 25%. LAK's and HSE06's were 12% off. In amorphous InGaZnO₄, ZnGa₂O₄ and ZnAl₂O₄, seven separations of O 1s from a metal's line, less the same in that metal's own oxide, were 92% (0.23 eV) off in r²SCAN, which misses that bar, though the sources themselves scatter by 0.1 to 0.3 eV. The shifts of metal–metal bonds in GaSe and InSe had the right sign and were 33% too small, but are too few for a test. No shift at a vacancy or a hydride was checked.", "series": "XPS shifts: added H atoms in amorphous In–Ga–Zn oxide (In:Ga:Zn = 1:2:1)", "cell": {"name": "cell 5, site 163", "atoms_with_no_defect": "In18 Ga36 Zn18 O99", "side_Å": 13.03, "film's_density_g/cm³": 5.66}, "charge": "−1", "hydrogen_is": "H on metal", "atoms_within_4_Å_of_the_defect_or_described_below,_by_their_numbers_in_this_cell,_xyz_in_Å": "H 171: 0.00 0.00 0.00; Zn 59: 1.27 1.02 0.21; Ga 42: -0.09 -1.81 0.38; O 113: -0.71 -1.71 -1.53; O 163: 1.77 -1.78 0.39; O 122: -1.24 -1.25 1.87; O 140: 0.89 1.71 1.98; O 86: 0.62 2.56 -0.97; Ga 43: -2.33 -0.77 -1.69; Ga 49: -2.65 -0.13 1.54; O 110: -1.84 0.86 -2.33; Ga 32: -0.35 1.97 -2.44; Ga 25: 0.33 -1.11 -2.99; O 79: -3.22 -0.31 -0.19; O 156: 3.15 0.64 -0.48; O 141: 0.92 0.68 -3.05; In 12: 3.01 -1.37 -1.31; O 114: -0.24 -3.64 0.79; O 93: -2.45 1.46 2.43", "about_this_form": ["The perfect film here is a lower form of the cell, to which the search for this defect led, though the drawn atoms are the first form's.", "This form came from a search for H on metal, which usually isn't the lowest at this charge: in r²SCAN a hydroxyl beside a metal–metal bond is often lower."], "atoms": [{"line": "O 1s of atom 114", "is": "the most changed O within 4 Å", "neighbours_(and_how_many_O_each_metal_has)": "Ga at 1.86 Å (5 O), Ga at 1.87 Å (4 O), Zn at 1.92 Å (4 O)", "from_the_defect_Å": 3.73, "in_the_perfect_film": "Ga at 1.82 Å (4 O), Ga at 1.89 Å (5 O), Zn at 1.94 Å (4 O)", "moved_from_there_Å": 0.13, "initial-state_shift_in_r²SCAN_eV": -0.54, "of_which_the_change_from_the_perfect_film_eV": -0.42, "shift_with_the_hole_eV": {"r²SCAN": -0.49, "LAK": -0.51, "HSE06": -0.53}}, {"line": "Zn 2p of atom 59", "is": "the nearest metal to an H on metal", "neighbours": "O at 1.94, 2.03 and 2.05 Å; H at 1.64 Å; nearest metal Ga at 3.15 Å", "from_the_defect_Å": 1.64, "in_the_perfect_film": "O at 1.93, 1.99, 2.01 and 2.08 Å; nearest metal In at 3.16 Å", "moved_from_there_Å": 0.25, "initial-state_shift_in_r²SCAN_eV": 0.27, "of_which_the_change_from_the_perfect_film_eV": 0.18, "shift_with_the_hole_eV": {"r²SCAN": -0.11, "LAK": -0.15, "HSE06": -0.14}}], "other_atoms_within_4_Å": {"columns": "the atom (and its neighbours), its distance from the defect in Å, its initial-state shift in r²SCAN, and the change in that from the perfect film, in eV", "rows": ["Ga 42 (4 O and 1 H, was 4 O) 1.86 0.07 -0.07", "O 113 (Ga3) 2.41 0.55 -0.11", "O 163 (InGaZn) 2.54 -0.50 -0.39", "O 122 (InGa2) 2.57 -0.04 -0.25", "O 140 (InGaZn) 2.76 -0.17 -0.12", "O 86 (Ga2Zn) 2.81 0.01 -0.09", "Ga 43 (4 O) 2.98 -0.04 0.05", "Ga 49 (4 O) 3.07 -0.04 -0.03", "O 110 (Ga2Zn) 3.09 -0.12 0.05", "Ga 32 (4 O) 3.15 0.27 0.05", "Ga 25 (4 O) 3.21 0.40 -0.01", "O 79 (Ga2Zn) 3.24 0.04 0.07", "O 156 (InGaZn2) 3.25 0.33 0.22", "O 141 (Ga3) 3.26 0.47 0.04", "In 12 (5 O) 3.56 0.06 -0.16", "O 93 (InGaZn) 3.75 0.05 0.00"]}, "initial-state_shifts_in_r²SCAN_of_the_cell's_99_O": {"mean_change_from_the_perfect_film_of_the_11_within_4_Å_eV": -0.09, "greatest_eV": {"here": 1.07, "at_the_same_sites_in_the_perfect_film": 0.9}, "number_over_+0.8_eV": {"here": 2, "at_the_same_sites_in_the_perfect_film": 2}}, "rough_addition_to_the_shifts_beside_the_defect_if_it_were_alone,_with_no_background_or_free_carriers,_as_a_point_charge_in_the_film's_calculated_static_permittivity_eV": -0.21, "mean_seconds_for_one_hole_on_16_vCPUs,_with_the_last_two_starting_from_r²SCAN's_orbitals": {"the start in PBEsol": 279, "r²SCAN": 552, "LAK": 568, "HSE06": 3084}, "run_times": ["r²SCAN ground state, with core levels and field gradients, in VASP, 2 runs (171 to 172 atoms): 632 to 991 s each on 16 vCPUs (AMD EPYC, Intel Xeon).", "single points with a core hole in r²SCAN, then LAK, then HSE06, in VASP, 2 runs (172 atoms): 3,969 to 5,003 s each on 16 vCPUs (AMD EPYC, Intel Xeon).", "LAK ground state, with core levels and field gradients, in VASP (172 atoms): 998 s on 16 vCPUs (Intel Xeon).", "HSE06 ground state, with core levels and field gradients, in VASP (172 atoms): 3,261 s on 16 vCPUs (AMD EPYC)."]}